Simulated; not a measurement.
{"step": "cyclo[CH2CH2CH2CHCH]* → cyclo[CH2CH2CHCHCH]* + H*", "face": "Ni(111)", "about": "Part of a network of reactions for the thermal atomic layer deposition of Ni on itself. The slab was cut from the crystal at rev-vdW-DF2's lattice (a = 3.497 Å), and is 6.1 Å thick, with its lowest 50% of atoms held. It's a magnet in rev-vdW-DF2, with up to 0.7 μB on an atom, and the learned potentials that proposed its structures take no spin. In rev-vdW-DF2's tests of this slab with Cl, CO and an adatom, a finer k-mesh than the energies' moved an energy of adsorption by up to 0.01 eV (0.8%), a wider cell (where the site was the same) by 0.007 eV (0.4%), and more held layers by 0.01 eV (0.6%), where the percentages are of those energies' mean size. r²SCAN+rVV10 makes the clean slab a stronger magnet than rev-vdW-DF2 does (0.81 μB an atom against 0.65), and can stand apart on it: counted from CH₄ and H₂, it puts a C atom 0.48 eV higher, against at most 0.13 on the pure metals without spin.", "method": "Plane-wave PAW DFT in our DFT code. rev-vdW-DF2 made the structures and vibrations, from starts that learned potentials proposed, and r²SCAN+rVV10, optB88-vdW and RPBE are single points on those structures. optB88-vdW is close kin to rev-vdW-DF2, so their agreement shows little, and RPBE has no dispersion, so it binds large fragments too weakly. A star marks what is adsorbed. Each fragment is alone in its cell on a clean face, where a film that grows is crowded and rough. Energies are electronic, with no zero-point energy unless they say so. The slab is Ni64, with its lowest 32 atoms held, in a cell of 0.85 nm² by 22.5 Å, with a dipole correction. Its k-mesh is 2×2 shifted for structures and 3×3 shifted for energies, which are extrapolated from a Gaussian smearing of 0.2 eV. Each energy had a search for lower electronic states. rev-vdW-DF2's also tested for a magnet, and the other methods have spin only where it found one. Wavenumbers are with the slab held still, so by the reduced mass the stretch of a bond to one of its atoms is too low, by up to about half where that atom is much the lighter. Reactants and products are each at their lowest found, and apart, from runs that aren't among those timed here. Free molecules and solids were relaxed in rev-vdW-DF2 too, in cells and meshes of their own, and each method has one cutoff for them and the slab. Atoms count as bonded within 1.22 times the sum of their covalent radii plus 0.1 Å, and hollows of different stacking aren't told apart.", "search": "The learned potential PET-MAD began 18 scans and 40 guesses with the bonds half made, and refined the lowest, which it also tried at 24 other places. Another learned potential climbed from 32 copies of the lowest tops. DFT tried 2 of the lowest paths, and a lower one may exist. Moves between sites and conformers are taken to be faster than the step. One calculator jumped between all these structures, which is the likely cause of any warning on its trajectory's energy.", "known_errors": ["Against 15 barriers of small molecules on Ru, Rh, Ir and NiAl, derived from measurements (three are those of functionals that match molecular beams, one of them RPBE), the mean absolute error was 0.41 eV (46% of the mean size) in rev-vdW-DF2, 0.50 (55%) in r²SCAN+rVV10, 0.35 (39%) in optB88-vdW and 0.16 (18%) in RPBE. On average rev-vdW-DF2 put the 7 from the gas 0.56 eV (77%) too low, the 5 splittings on the surface 0.29 eV (31%) too low and the 3 recombinations 0.28 eV (22%) too high. In rev-vdW-DF2, 29 differences between them of over 0.2 eV (0.87 on average) were 58% off, and 86% had the right sign. So rev-vdW-DF2 missed our pass mark (0.2 eV and 25%, with differences under 50% off and 85% right in sign). RPBE met it. Trends between faces are barely tested. No measured case had a halogen, a precursor or a large ligand, or was on Mo or a silicide.", "A random 162 steps were searched again on PET-MAD alone, about three times as hard and from another seed. In rev-vdW-DF2 its top was over 0.1 eV lower (about 14% of a typical barrier) in 24, and that much higher in 11. Only 10 of the lower ones were converged saddles that lead to the products, and those were at most 0.5 eV lower.", "As a test of the program alone, VASP made r²SCAN+rVV10 single points on the same structures for 1099 steps of smaller fragments without spin. Its barriers differed from our DFT code's by a mean 0.004 eV (0.6% of their mean size), and by at most 0.03."], "outcome": "The top is a saddle that was converged on DFT's forces, with a negative curvature along its mode. DFT relaxations from its two sides gave the structures before and after it. Those could stop at 0.05 eV/Å, so either may be a shelf and no true minimum.", "top_above_the_reactants_eV": {"rev-vdW-DF2": 0.37, "r²SCAN+rVV10": 0.45, "optB88-vdW": 0.46, "RPBE": 0.54, "range": "0.17 eV, 37% of their mean size (0.09 eV without RPBE)"}, "top_above_the_free_molecule_eV": {"rev-vdW-DF2": -0.76, "r²SCAN+rVV10": -0.89, "optB88-vdW": -0.63, "RPBE": 0.73, "range": "1.62 eV, 215% of their mean size (0.26 eV without RPBE)", "signs": "differ, but only by RPBE's"}, "reaction_energy_eV": {"rev-vdW-DF2": -0.19, "r²SCAN+rVV10": -0.11, "optB88-vdW": -0.13, "RPBE": 0.01, "range": "0.20 eV, 182% of their mean size (0.08 eV without RPBE)", "signs": "too near zero to tell"}, "rates": {"about": "By transition-state theory, at kT/h over the highest in free energy of the top and the two sides, with no tunnelling, diffusion or count of equivalent paths. Where two fragments meet, a constant is per site, and is to be multiplied by both coverages. The adsorbate's atoms vibrate harmonically on a rigid slab, with imaginary modes and those under 50 cm⁻¹ raised to that, which understates the entropy of what is loosely bound.", "°C": [200, 300, 400], "forward": {"rev-vdW-DF2_zero_point_change_to_the_top_eV": -0.16, "rev-vdW-DF2_prefactor_over_the_top_at_300_°C_per_s": "4.9e+12", "log10_rate_constant_per_s": {"rev-vdW-DF2": [10.4, 10.9, 11.2], "r²SCAN+rVV10": [9.5, 10.1, 10.6], "optB88-vdW": [9.4, 10.0, 10.5], "RPBE": [8.6, 9.4, 9.9], "range": [1.8, 1.5, 1.3], "range_without_RPBE": [1.0, 0.9, 0.7]}}, "backward": {"rev-vdW-DF2_zero_point_change_to_the_top_eV": -0.02, "rev-vdW-DF2_prefactor_over_the_top_at_300_°C_per_s": "7.2e+12", "log10_rate_constant_per_s": {"rev-vdW-DF2": [7.1, 8.1, 8.9], "r²SCAN+rVV10": [7.0, 8.1, 8.8], "optB88-vdW": [6.7, 7.8, 8.6], "RPBE": [7.4, 8.4, 9.1], "range": [0.7, 0.6, 0.5], "range_without_RPBE": [0.4, 0.3, 0.3]}}, "from_the_gas": {"about": "Of an ideal gas that is trapped at every collision, and then either leaves or takes this step, on 15 sites a nm².", "collisions_per_site_and_s_at_10_Pa": [9800.0, 8900.0, 8200.0], "log10_chance_per_collision": {"rev-vdW-DF2": [0.0, 0.0, 0.0], "r²SCAN+rVV10": [0.0, 0.0, 0.0], "optB88-vdW": [0.0, 0.0, 0.0], "RPBE": [-11.1, -9.9, -9.0], "range": [11.1, 9.9, 9.0], "range_without_RPBE": [0.0, 0.0, 0.0]}}}, "in_rev-vdW-DF2": {"apart": {"cyclo[CH2CH2CH2CHCH]*": "C to 2 Ni; C to 1 Ni", "cyclo[CH2CH2CHCHCH]*": "C to 2 Ni; C to 1 Ni (×2)", "H*": "H to 3 Ni"}, "along_the_path": {"before": {"eV_against_the_top_on_the_structures_mesh": -0.22, "parting_C11–H13_Å": 1.14, "bonded": "C to 2 Ni; C to 1 Ni"}, "top": {"eV_against_the_top_on_the_structures_mesh": 0.0, "parting_C11–H13_Å": 1.48, "bonded": "C to 3 Ni; C to 1 Ni (×2); H to 1 Ni"}, "after": {"eV_against_the_top_on_the_structures_mesh": -0.4, "parting_C11–H13_Å": 2.36, "bonded": "C to 2 Ni; C to 1 Ni (×2); H to 3 Ni"}}, "at_the_top": {"bonds_to_the_slab_Å": {"C1–Ni(s)": [2.16, 2.19, 2.34], "C3–Ni(s)": [1.98], "C11–Ni(s)": [2.08], "H13–Ni(s)": [1.58]}, "own_bonds_Å": {"C1–C3": 1.46, "C3–C5": 1.53, "C5–C8": 1.54, "C1–C11": 1.48, "C8–C11": 1.53}, "bader_charge_e": -0.24, "bader_charges_e": {"C1": -0.2, "C3": -0.11, "C5": 0.02, "C8": 0.05, "C11": -0.1}, "work_function_eV": {"clean": 5.33, "with_it": 4.14}, "d_band_centre_of_the_bonded_atoms_when_clean_eV": -1.46, "moment_of_the_cell_μB": {"clean": 41.45, "with_it": 40.13}, "largest_move_of_a_slab_atom_Å": 0.16, "wavenumbers_cm-1": "870i 72 89 117 174 194 291 382 457 552 675 710 762 810 881 891 904 956 969 1013 1034 1082 1133 1170 1202 1208 1233 1282 1299 1408 1425 1605 2710 2739 2927 2970 2990 3026 3027", "structure_Å": "C1 0.00 0.00 1.79; H2 0.07 -1.11 1.96; C3 1.16 0.84 2.09; H4 2.06 0.36 2.49; C5 0.66 2.12 2.77; H6 1.29 2.39 3.63; H7 0.71 3.00 2.09; C8 -0.80 1.82 3.16; H9 -0.84 1.44 4.19; H10 -1.45 2.71 3.11; C11 -1.24 0.69 2.23; H12 -2.04 0.03 2.60; H13 -2.11 1.40 1.27; Ni(s) 0.13 -1.32 0.05; Ni(s) -1.13 0.83 0.16; Ni(s) 1.39 0.86 0.13"}}, "notes": ["In RPBE the reactant lies above the free molecule at this structure, so that method's rates here mean little.", "No barrier was sought between the gas and its adsorbed state."], "run_times": ["a search for a fragment's poses with the learned potential PET-MAD (77 atoms): 579 s on 16 vCPUs (AMD EPYC).", "a search for a step's saddles with the learned potential PET-MAD (77 atoms): 944 s on 16 vCPUs (AMD EPYC).", "rev-vdW-DF2 search for a saddle and its ends in our DFT code, with the learned potential PET-MAD choosing the steps (77 atoms): 1,155 s on 16 vCPUs (Intel Xeon).", "rev-vdW-DF2 relaxation of a slab in our DFT code (64 atoms): 78 s on 16 vCPUs (AMD EPYC).", "rev-vdW-DF2 single point on a slab in our DFT code, with a search for lower electronic states, 3 runs (64 to 77 atoms): 145 to 175 s each on 16 vCPUs (AMD EPYC, Intel Xeon).", "r²SCAN+rVV10 single point on a slab in our DFT code, with a search for lower electronic states, 2 runs (64 to 77 atoms): 550 to 1,461 s each on 16 vCPUs (Intel Xeon).", "optB88-vdW single point on a slab in our DFT code, with a search for lower electronic states, 2 runs (64 to 77 atoms): 158 to 159 s each on 16 vCPUs (AMD EPYC).", "RPBE single point on a slab in our DFT code, with a search for lower electronic states, 2 runs (64 to 77 atoms): 117 to 316 s each on 16 vCPUs (AMD EPYC, Intel Xeon).", "searches for saddles and their ends with a learned potential, and not DFT (77 atoms): 23 s on one shared H100.", "rev-vdW-DF2 force constants of an adsorbate by finite differences in our DFT code, 3 runs (77 atoms): 442 to 673 s each on 16 vCPUs (AMD EPYC)."]}